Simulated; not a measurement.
{"formula": "Sr2MgGa2", "space_group": "C2/m", "property": "Bader charges", "method": {"name": "r²SCAN, with Bader's analysis of the density", "program": "our DFT code", "known_error": "In our tests on over 100 crystals, our DFT code's and VASP's mean charges of an element differed by 0.01 e in the median, and by about 0.3 e at most, in perchlorates, where our DFT code's match a calculation with all the electrons."}, "notes": ["Sites are numbered by element in the order of the structure's list, and are given only where an element's atoms differ by 0.05 e or more.", "A Bader charge is not an oxidation state: in a salt it's usually smaller, and in an alloy it also counts how the atoms share the space.", "Our own script averages the atoms' charges, and gives any maximum of the density on a bond between two like atoms of a non-metal or metalloid to those atoms.", "Electrons between the atoms, as in an electride, count as an atom's unless the density has a maximum there."], "structure": {"cell": {"a": 11.604, "b": 4.858, "c": 11.678, "beta": 119.22}, "sites": [["Sr", "4i", -0.0012, 0, 0.1788], ["Sr", "4i", 0.1916, 0, 0.6088], ["Mg", "4i", 0.2757, 0, 0.1288], ["Ga", "4i", 0.3728, 0, 0.9385], ["Ga", "4i", 0.491, 0, 0.604]], "relaxed_in": "r²SCAN", "starting_structure": "a calculated one from the Alexandria database"}, "values": {"mean_charges_e": {"Sr": 1.27, "Mg": 1.16, "Ga": -1.85}, "charges_of_unlike_sites_e": {"Ga1": -1.96, "Ga2": -1.75}, "mean_basin_volumes_Å3": {"Sr": 22.9, "Mg": 11.8, "Ga": 43.0}}, "ground_state": {"method": "r²SCAN", "program": "our DFT code", "energy_above_hull_meV_per_atom": 40, "magnetic_order": "none"}, "run_times": {"this_property": ["Our DFT code, r²SCAN single point with Bader charges (10 atoms, 300 k-points): 18 s on 16 vCPUs (AMD EPYC)."]}}